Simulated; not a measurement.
{"formula": "C11H9N3O2", "space_group": "P2_1", "property": "band gap", "method": {"name": "HSE06, without phonons or spin–orbit coupling, but for the values that name the coupling", "program": "dft", "known_error": ""}, "notes": ["Coordinates of k are in the reciprocal axes of the conventional cell."], "values": {"band_gap_eV": 2.32, "gap_type": "indirect", "valence_top_at": "zone-boundary point k = (0, 0.5, 0.5)", "conduction_bottom_at": "zone-boundary point k = (0.5, 0.5, 0)", "least_direct_gap_eV": 2.47, "least_direct_gap_at": "zone-boundary point k = (0, 0.5, 0.5)", "band_gap_with_spin_orbit_eV": 2.32}, "structure": {"cell": {"a": 6.341, "b": 3.744, "c": 19.506, "beta": 93.17}, "sites": [["C", "2a", 0.005, 0, 0.2404], ["C", "2a", 0.0623, 0.9171, 0.1166], ["C", "2a", 0.0876, 0.1569, 0.3062], ["C", "2a", 0.1346, 0.0448, 0.1812], ["C", "2a", 0.1887, 0.943, 0.0612], ["C", "2a", 0.2893, 0.3316, 0.3102], ["C", "2a", 0.3096, 0.505, 0.5748], ["C", "2a", 0.3359, 0.2061, 0.1897], ["C", "2a", 0.3902, 0.0935, 0.0702], ["C", "2a", 0.4083, 0.3504, 0.2551], ["C", "2a", 0.4629, 0.2243, 0.1334], ["H", "2a", 0.093, 0.2953, 0.8885], ["H", "2a", 0.0828, 0.8151, 0.5284], ["H", "2a", 0.1331, 0.8417, 0.0113], ["H", "2a", 0.2651, 0.3819, 0.6785], ["H", "2a", 0.3088, 0.7418, 0.4826], ["H", "2a", 0.3418, 0.4468, 0.3591], ["H", "2a", 0.3816, 0.8445, 0.8595], ["H", "2a", 0.4907, 0.1074, 0.0271], ["H", "2a", 0.4391, 0.9807, 0.742], ["O", "2a", 0.1654, 0.3347, 0.7641], ["O", "2a", 0.483, 0.3583, 0.5761], ["N", "2a", 0.0128, 0.6525, 0.6365], ["N", "2a", 0.1983, 0.4969, 0.6348], ["N", "2a", 0.2123, 0.6661, 0.5202]], "relaxed_in": "r²SCAN+rVV10", "starting_structure": "a measured one from the Crystallography Open Database"}, "ground_state": {"method": "r²SCAN+rVV10", "program": "dft", "energy_above_hull_meV_per_atom": 230, "band_gap_eV": 1.69, "magnetic_order": "none"}, "notes_on_the_results": {"notes": ["Spin–orbit coupling doesn't change the gap in r²SCAN on this structure, and so is taken not to change HSE06's.", "The remaining notes are on the crystal's structure and ground state.", "Its volume ends 6% smaller than in the measured structure from which it began. The calculation leaves out thermal and zero-point expansion."]}, "run_times": {"this_property": ["HSE06 single point with band energies (50 atoms, 18 k-points, bands at 7 k-points): 37 s on 16 vCPUs (AMD EPYC).", "r²SCAN single point (50 atoms, 18 k-points): 26 s on 4 vCPUs (Intel Xeon).", "r²SCAN single point (50 atoms, 80 k-points): 17 s on 16 vCPUs (AMD EPYC).", "r²SCAN single point with band energies, 2 runs (50 atoms, 18 k-points): 16 s (bands at 33 k-points) and 19 s (bands at 68 k-points) on 16 vCPUs (AMD EPYC).", "r²SCAN+SOC single point with band energies (50 atoms, 18 k-points, with a search for the band edges over many further k-points): 2.0 min on 16 vCPUs (AMD EPYC).", "Together these used 57 vCPU-minutes.", "Of these, the runs added for a study of the band edges with spin–orbit coupling (methods run: r²SCAN, r²SCAN+SOC) used 47 vCPU-minutes.", "A calculation may also rest on runs that weren't added for it."]}}